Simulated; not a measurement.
{"formula": "Mg(BC4N4)2·6H2O", "space_group": "P-1", "property": "electric field gradients and quadrupole couplings", "method": {"name": "r²SCAN+rVV10", "program": "dft", "known_error": "In our tests on 74 crystals, 83 quadrupole couplings of various elements lay typically 10% from the measured ones, and within 25% four times in five, though small ones can be far off."}, "notes": ["The gradients are for atoms at rest. Vzz is the tensor's principal value of largest size. A coupling is the size of eQVzz/h, for the isotope's tabulated quadrupole moment Q (Stone, IAEA, INDC(NDS)-0833, 2021). A site's number counts its element's sites in the structure's order.", "Our tests had no ²H, and no ¹⁴N in a molecule. Where water or a CH₃, NH₃ or NH₄ group turns, a measured coupling is an average, and can be far smaller.", "The remaining notes are on the crystal's structure and ground state.", "In a crystal of molecules, the gap in r²SCAN+rVV10 was typically 35 to 45% narrower than by G₀W₀ in our tests."], "structure": {"cell": {"a": 8.902, "b": 9.528, "c": 11.377, "alpha": 82.89, "beta": 68.75, "gamma": 73.47}, "sites": [["Mg", "2i", 0.2185, 0.3525, 0.1681], ["B", "2i", 0.016, 0.0765, 0.7826], ["B", "2i", 0.487, 0.2826, 0.6083], ["C", "2i", 0.0807, 0.0753, 0.6336], ["C", "2i", 0.0806, 0.1961, 0.8221], ["C", "2i", 0.09, 0.9231, 0.8388], ["C", "2i", 0.1816, 0.8775, 0.1613], ["C", "2i", 0.3428, 0.7172, 0.5021], ["C", "2i", 0.3399, 0.3419, 0.5534], ["C", "2i", 0.4585, 0.3922, 0.7132], ["C", "2i", 0.4881, 0.1221, 0.6646], ["O", "2i", 0.0009, 0.4136, 0.1279], ["O", "2i", 0.1206, 0.1934, 0.2864], ["O", "2i", 0.1185, 0.5058, 0.3121], ["O", "2i", 0.3012, 0.5231, 0.0554], ["O", "2i", 0.3264, 0.2231, 0.0134], ["O", "2i", 0.4325, 0.2813, 0.2093], ["N", "2i", 0.1314, 0.0789, 0.525], ["N", "2i", 0.1307, 0.2822, 0.8483], ["N", "2i", 0.1462, 0.8117, 0.8791], ["N", "2i", 0.2203, 0.7143, 0.5833], ["N", "2i", 0.2336, 0.3898, 0.5133], ["N", "2i", 0.3247, 0.8361, 0.1187], ["N", "2i", 0.4354, 0.4752, 0.7874], ["N", "2i", 0.486, 0.0053, 0.7043], ["H", "2i", -0.0005, 0.2295, 0.3272], ["H", "2i", -0.0012, 0.5406, 0.3524], ["H", "2i", 0.06, 0.4848, 0.8767], ["H", "2i", 0.0676, 0.6484, 0.8752], ["H", "2i", 0.157, 0.1438, 0.3555], ["H", "2i", 0.1594, 0.4699, 0.3822], ["H", "2i", 0.2713, 0.2375, 0.9518], ["H", "2i", 0.3035, 0.6156, 0.0802], ["H", "2i", 0.3505, 0.5197, 0.964], ["H", "2i", 0.4466, 0.1967, 0.9677], ["H", "2i", 0.4762, 0.1819, 0.2375], ["H", "2i", 0.5036, 0.3416, 0.2089]], "relaxed_in": "r²SCAN+rVV10", "starting_structure": "a measured one from the Crystallography Open Database"}, "values": {"sites": {"Mg": {"Vzz_1e21_V_per_m2": 0.27, "asymmetry": 0.52, "isotope": "25Mg", "quadrupole_coupling_size_MHz": 1.28, "highest_NQR_line_MHz": 0.365}, "B1": {"Vzz_1e21_V_per_m2": 0.144, "asymmetry": 0.63, "Vzz_axis": "towards a neighbouring C", "isotope": "11B", "quadrupole_coupling_size_MHz": 0.142, "highest_NQR_line_MHz": 0.075}, "B2": {"Vzz_1e21_V_per_m2": 0.114, "asymmetry": 0.79, "Vzz_axis": "at 39° to its shortest bond (to C)", "isotope": "11B", "quadrupole_coupling_size_MHz": 0.112, "highest_NQR_line_MHz": 0.062}, "C1": {"Vzz_1e21_V_per_m2": -4.5, "asymmetry": 0.02}, "C2": {"Vzz_1e21_V_per_m2": -5.15, "asymmetry": 0.07}, "C3": {"Vzz_1e21_V_per_m2": -4.81, "asymmetry": 0.07}, "C4": {"Vzz_1e21_V_per_m2": -4.83, "asymmetry": 0.06}, "C5": {"Vzz_1e21_V_per_m2": -4.58, "asymmetry": 0.02}, "C6": {"Vzz_1e21_V_per_m2": -4.92, "asymmetry": 0.13}, "C7": {"Vzz_1e21_V_per_m2": -4.93, "asymmetry": 0.06}, "C8": {"Vzz_1e21_V_per_m2": -4.63, "asymmetry": 0.02}, "O1": {"Vzz_1e21_V_per_m2": -15.0, "asymmetry": 0.7, "isotope": "17O", "quadrupole_coupling_size_MHz": 9.27, "highest_NQR_line_MHz": 2.58}, "O2": {"Vzz_1e21_V_per_m2": -13.2, "asymmetry": 0.77, "isotope": "17O", "quadrupole_coupling_size_MHz": 8.19, "highest_NQR_line_MHz": 2.25}, "O3": {"Vzz_1e21_V_per_m2": -14.2, "asymmetry": 0.78, "isotope": "17O", "quadrupole_coupling_size_MHz": 8.77, "highest_NQR_line_MHz": 2.41}, "O4": {"Vzz_1e21_V_per_m2": -15.6, "asymmetry": 0.72, "isotope": "17O", "quadrupole_coupling_size_MHz": 9.66, "highest_NQR_line_MHz": 2.68}, "O5": {"Vzz_1e21_V_per_m2": -14.5, "asymmetry": 0.76, "isotope": "17O", "quadrupole_coupling_size_MHz": 8.97, "highest_NQR_line_MHz": 2.47}, "O6": {"Vzz_1e21_V_per_m2": -14.6, "asymmetry": 0.74, "isotope": "17O", "quadrupole_coupling_size_MHz": 9.03, "highest_NQR_line_MHz": 2.5}, "N1": {"Vzz_1e21_V_per_m2": -8.68, "asymmetry": 0.02, "isotope": "14N", "quadrupole_coupling_size_MHz": 4.29, "highest_NQR_line_MHz": 3.24}, "N2": {"Vzz_1e21_V_per_m2": -7.92, "asymmetry": 0.02, "isotope": "14N", "quadrupole_coupling_size_MHz": 3.92, "highest_NQR_line_MHz": 2.96}, "N3": {"Vzz_1e21_V_per_m2": -8.65, "asymmetry": 0.03, "isotope": "14N", "quadrupole_coupling_size_MHz": 4.28, "highest_NQR_line_MHz": 3.24}, "N4": {"Vzz_1e21_V_per_m2": -8.53, "asymmetry": 0.03, "isotope": "14N", "quadrupole_coupling_size_MHz": 4.22, "highest_NQR_line_MHz": 3.19}, "N5": {"Vzz_1e21_V_per_m2": -8.13, "asymmetry": 0.01, "isotope": "14N", "quadrupole_coupling_size_MHz": 4.02, "highest_NQR_line_MHz": 3.02}, "N6": {"Vzz_1e21_V_per_m2": -8.34, "asymmetry": 0.02, "isotope": "14N", "quadrupole_coupling_size_MHz": 4.12, "highest_NQR_line_MHz": 3.11}, "N7": {"Vzz_1e21_V_per_m2": -7.97, "asymmetry": 0.02, "isotope": "14N", "quadrupole_coupling_size_MHz": 3.94, "highest_NQR_line_MHz": 2.97}, "N8": {"Vzz_1e21_V_per_m2": -8.35, "asymmetry": 0.05, "isotope": "14N", "quadrupole_coupling_size_MHz": 4.13, "highest_NQR_line_MHz": 3.15}, "H1": {"Vzz_1e21_V_per_m2": 3.39, "asymmetry": 0.13, "isotope": "2H", "quadrupole_coupling_size_MHz": 0.234, "highest_NQR_line_MHz": 0.183}, "H2": {"Vzz_1e21_V_per_m2": 4.05, "asymmetry": 0.11, "isotope": "2H", "quadrupole_coupling_size_MHz": 0.28, "highest_NQR_line_MHz": 0.218}, "H3": {"Vzz_1e21_V_per_m2": 3.78, "asymmetry": 0.14, "isotope": "2H", "quadrupole_coupling_size_MHz": 0.262, "highest_NQR_line_MHz": 0.205}, "H4": {"Vzz_1e21_V_per_m2": 3.74, "asymmetry": 0.14, "isotope": "2H", "quadrupole_coupling_size_MHz": 0.258, "highest_NQR_line_MHz": 0.203}, "H5": {"Vzz_1e21_V_per_m2": 3.62, "asymmetry": 0.11, "isotope": "2H", "quadrupole_coupling_size_MHz": 0.25, "highest_NQR_line_MHz": 0.195}, "H6": {"Vzz_1e21_V_per_m2": 3.52, "asymmetry": 0.14, "isotope": "2H", "quadrupole_coupling_size_MHz": 0.243, "highest_NQR_line_MHz": 0.191}, "H7": {"Vzz_1e21_V_per_m2": 3.97, "asymmetry": 0.12, "isotope": "2H", "quadrupole_coupling_size_MHz": 0.275, "highest_NQR_line_MHz": 0.215}, "H8": {"Vzz_1e21_V_per_m2": 4.2, "asymmetry": 0.12, "isotope": "2H", "quadrupole_coupling_size_MHz": 0.29, "highest_NQR_line_MHz": 0.226}, "H9": {"Vzz_1e21_V_per_m2": 3.78, "asymmetry": 0.14, "isotope": "2H", "quadrupole_coupling_size_MHz": 0.261, "highest_NQR_line_MHz": 0.206}, "H10": {"Vzz_1e21_V_per_m2": 3.54, "asymmetry": 0.14, "isotope": "2H", "quadrupole_coupling_size_MHz": 0.245, "highest_NQR_line_MHz": 0.192}, "H11": {"Vzz_1e21_V_per_m2": 3.42, "asymmetry": 0.15, "isotope": "2H", "quadrupole_coupling_size_MHz": 0.236, "highest_NQR_line_MHz": 0.186}, "H12": {"Vzz_1e21_V_per_m2": 4.02, "asymmetry": 0.12, "isotope": "2H", "quadrupole_coupling_size_MHz": 0.278, "highest_NQR_line_MHz": 0.216}}}, "ground_state": {"method": "r²SCAN+rVV10", "program": "dft", "energy_above_hull_meV_per_atom": 357, "magnetic_order": "none"}, "notes_on_the_results": {"notes": ["By Löwdin's projections, B1's p orbital along the axis of Vzz holds 0.79 electrons, and the two across it 0.81 each on average; B2's p orbital along the axis of Vzz holds 0.79 electrons, and the two across it 0.81 each on average. These counts move charge from anions to cations, so they compare only between sites with like neighbours, and to about 0.03 electron. In our tests an imbalance of under 0.2 electron followed the gradient poorly."]}, "run_times": {"this_property": ["r²SCAN+rVV10 single point with electric field gradients (74 atoms, 60 k-points): 24 s on 16 vCPUs (AMD EPYC).", "r²SCAN+rVV10 single point (74 atoms, 60 k-points): 94 s on 16 vCPUs (Intel Xeon).", "Together these used 31 vCPU-minutes."]}}